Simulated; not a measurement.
{"formula": "BaMg2Bi2", "space_group": "I4/mmm", "property": "surface energy and band edges", "of": {"face": "(1 0 3)", "termination": "Mg, with Bi at 0.46 Å beneath it as cut"}, "method": {"name": "r²SCAN+rVV10 on a slab, with HSE06 for the band edges that are marked so", "program": "dft", "known_error": "In our tests on ten faces, ionisation energies were on average 0.4 eV off in HSE06 and 0.8 in r²SCAN, and up to 1.1 and 1.7 too low (MgO), and seven faces' affinities 0.3 and 0.4 eV off on average, and up to 0.9 and 1.2; the surface energy is untested."}, "notes": ["The slab is bare and stoichiometric. A learned potential (PET-OMat) chose its cut and starting positions, from which r²SCAN+rVV10 relaxed it, with its middle held. A reconstruction may have been missed.", "The remaining notes are on the crystal's structure and ground state.", "The ground state's two gaps alone don't show whether spin–orbit coupling has inverted the bands.", "Without spin–orbit coupling, the gap in r²SCAN+rVV10 of a compound of Pb, Bi or Po can be far wider than the real one, as it is in PbTe and Bi₂Te₃.", "With spin–orbit coupling a gap in r²SCAN+rVV10 is usually too narrow, unless the bands are inverted, so it needn't be nearer the real one than the gap without."], "caution": "Some of these results are doubtful; see the notes after them.", "values": {"surface_energy_J_per_m2": 0.5, "ionisation_energy_eV": 3.55, "electron_affinity_eV": 3.09, "ionisation_energy_hse06_eV": 3.58, "electron_affinity_hse06_eV": 3.02, "gap_at_face_eV": 0.46, "tensile_surface_stress_averaged_over_directions_N_per_m": 0.7, "outer_atoms_move_out_from_slab_middle_A": {"Mg": -0.11}}, "structure": {"cell": {"a": 4.625, "c": 14.981}, "sites": [["Ba", "2a", 0, 0, 0], ["Mg", "4d", 0, 0.5, 0.25], ["Bi", "4e", 0, 0, 0.372]], "relaxed_in": "r²SCAN+rVV10", "starting_structure": "a calculated one from the Alexandria database", "slab": {"atoms": 35, "thickness_A": 23.8, "surface_cell": {"a": 4.63, "b": 10.47, "gamma": 102.8}}}, "ground_state": {"method": "r²SCAN+rVV10", "program": "dft", "energy_above_hull_meV_per_atom": 21, "magnetic_order": "none"}, "notes_on_the_results": {"notes": ["The cut breaks 8.5 Ba–Bi (3.79 Å) and 4.2 Mg–Bi (2.95 Å) bonds per nm², besides 4.2 Mg–Mg (3.27 Å) contacts, for the two new faces together.", "The values leave out spin–orbit coupling, which takes the crystal's gap from 0.46 to 0.07 eV, and can move both band edges. If it inverts the bands, the real face may have states that cross the gap.", "The remaining notes are on the crystal's structure and ground state.", "The crystal lies 21 meV per atom above another structure of this formula, a measured one (COD 7221204) in space group P-3m1."]}, "run_times": {"this_property": ["The learned potential PET-OMat, first guess at the structure, which DFT may not use (5 atoms): 7 s on 4 vCPUs (AMD EPYC).", "The learned potential PET-OMat, screening and relaxations of candidate slabs, 3 runs (at most 128 atoms): from 30 s (1 face) to 3.0 min (13 faces) on 16 vCPUs, summing to 4.1 min.", "r²SCAN+rVV10 relaxation in a fixed cell, 8 runs (cell with vacuum): from 12 s (20 atoms, 16 k-points, 2 steps) to 66 s (60 atoms, 9 k-points, 5 steps) on 16 vCPUs (AMD EPYC), summing to 4.0 min.", "r²SCAN+rVV10 single point, 6 runs: from 18 s (10 atoms, 5×5×5 k-mesh) to 70 s (25 atoms, 8 k-points, cell with vacuum) on 4 vCPUs (Intel Xeon), summing to 3.5 min.", "r²SCAN+rVV10 single point, 10 runs: from 9 s (10 atoms, 128 k-points) to 2.8 min (60 atoms, 16 k-points, cell with vacuum) on 16 vCPUs, summing to 6.1 min.", "r²SCAN+rVV10 single point with band energies, 4 runs (cell with vacuum): from 32 s (30 atoms, 25 k-points, bands at 16 k-points) to 2.1 min (60 atoms, 16 k-points, bands at 17 k-points) on 16 vCPUs, summing to 5.1 min.", "r²SCAN+rVV10 single point with band energies (5 atoms, 147 k-points, bands at 1 k-point): 7 s on 4 vCPUs (Intel Xeon).", "HSE06 single point with band energies (5 atoms, 147 k-points, bands at 7 k-points): 19 s on 16 vCPUs (AMD EPYC).", "HSE06 single point, 4 runs (cell with vacuum): from 27 s (20 atoms, 9 k-points) to 3.5 min (40 atoms, 4 k-points) on 16 vCPUs, summing to 5.5 min.", "Together these used 6.9 vCPU-hours.", "These runs were for 4 cuts of its faces together."]}}